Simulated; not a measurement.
{"formula": "Ni0.733Ru0.267Al", "space_group": "Pm-3m", "property": "random alloy", "of": {"alloy": "Ni1-xRuxAl", "x": 0.267}, "method": {"name": "r²SCAN on a special quasirandom cell of 60 atoms, at 0 K and without the entropy of mixing", "program": "The DFT code, and icet 4.0 for the arrangement", "known_error": "We have no test on such alloys, and in our tests on six alloys of two metals, the mixing energy missed the measured or fitted one by 17 meV per atom on average, and by 48 in Cu–Au."}, "notes": ["Neither end member was found to have moments, and the cell was calculated without spin.", "The distances are means over each shared site's 8 nearest atoms.", "The formation energy is relative to ferromagnetic fcc Ni, hcp Ru and fcc Al.", "Our list of phases has no other structure of this formula, so none was compared."], "structure": {"cell": {"a": 2.899}, "sites": [[{"Ni": 0.733, "Ru": 0.267}, "1a", 0, 0, 0], ["Al", "1b", 0.5, 0.5, 0.5]], "relaxed_in": "r²SCAN", "starting_structure": "one between the relaxed NiAl and RuAl, both begun in the structure of NiAl, which is a measured one from the Crystallography Open Database"}, "values": {"mixing_energy_meV_per_atom": -19.1, "interaction_parameter_eV_per_shared_site": -0.195, "formation_energy_eV_per_atom": -0.705, "density_g_per_cm3": 6.61, "volume_Å3_per_atom": 12.18, "volume_above_vegards_law_percent": 0.4, "mean_nearest_neighbour_distances_Å": {"Ni–Al": 2.5, "Ru–Al": 2.53}}, "ground_state": {"method": "r²SCAN", "program": "dft", "energy_above_hull_meV_per_atom": 26}, "notes_on_the_results": {"notes": ["Among measured and predicted phases the hull is of NiRuAl2 (P4/mmm) and NiAl (Pm-3m), and lies 45 meV per atom below the end members in this structure, from which the mixing energy is taken.", "The mixing energy takes the end members on the cell's own k-points, and would be −19.0 meV per atom with them on their usual meshes. In our tests on small cells of metals, the k-points left errors of up to 4 meV per atom in the mixing energy.", "The structure is the supercell's average, in NiAl's symmetry, and the atoms lie up to 0.08 Å from its sites. A learned potential took the relaxation's first steps, and DFT finished it."]}, "run_times": {"this_property": ["r²SCAN single point, 14 runs: from 1 s (2 atoms, 2,048 k-points, spin-polarised, light settings) to 37 s (2 atoms, 4,320 k-points) on 4 vCPUs, summing to 2.3 min.", "r²SCAN single point (60 atoms, 144 k-points): 10 min on 16 vCPUs (Intel Xeon).", "r²SCAN relaxation, 4 runs (2 atoms): from 3 s (3,456 k-points, 4 steps) to 37 s (9,826 k-points, 4 steps) on 4 vCPUs, summing to 69 s.", "r²SCAN relaxation (60 atoms, 60 k-points, 6 steps): 27 min on 16 vCPUs (AMD EPYC).", "r²SCAN single point with band energies, 2 runs (2 atoms, bands at 288 k-points): 2 s (13×13×13 k-mesh) and 7 s (2,048 k-points) on 4 vCPUs.", "The learned potential PET-MAD, first guess at the structure, which DFT may not use (2 atoms): 12 s on 4 vCPUs (Intel Xeon).", "The learned potential PET-MAD, relaxations of the shaken end members, with the choice of their supercell (60 atoms): 41 s on 4 vCPUs (Intel Xeon).", "icet and the learned potential PET-MAD, search for a special quasirandom structure, and its relaxation to start DFT from (60 atoms): 36 s on 4 vCPUs (Intel Xeon).", "Together these used 10 vCPU-hours.", "Its runs, timed or not, include those on its pure end members."]}}